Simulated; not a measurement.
{"formula": "YBi2TaO7", "space_group": "Imma", "property": "elastic stiffness", "method": {"name": "r²SCAN, from the stresses under strains of about 1% with the atoms relaxed, at 0 K", "program": "dft", "known_error": "In our tests of r²SCAN on semiconductors and insulators without moments, the bulk modulus was typically 6% from the measured one (167 crystals), and the shear modulus 4%, mostly too high (57)."}, "notes": ["The constants are the independent ones, in Voigt's notation, with x along a and y in the plane of a and b.", "The first three moduli are a polycrystal's, as Hill's means of Reuss's and Voigt's bounds, and they give the sound speeds and the Debye temperature. The hydrostatic bulk modulus is a single crystal's, in the limit of zero pressure. The minimum conductivity is Cahill's estimate of what vibrations alone would carry in the same solid fully disordered, at high temperature, and isn't the crystal's.", "An elastically stable crystal can still have unstable vibrations.", "The values leave out spin–orbit coupling.", "The remaining notes are on the crystal's structure and ground state.", "With spin–orbit coupling a gap in r²SCAN is usually too narrow, so it needn't be nearer the real one than the gap without."], "structure": {"cell": {"a": 7.599, "b": 7.675, "c": 10.812}, "sites": [["Y", "4c", 0.25, 0.25, 0.25], ["Bi", "4a", 0, 0, 0], ["Bi", "4d", 0.25, 0.25, 0.75], ["Ta", "4b", 0, 0, 0.5], ["O", "4e", 0, 0.25, 0.1406], ["O", "4e", 0, 0.25, 0.5191], ["O", "4e", 0, 0.25, 0.8691], ["O", "16j", 0.1918, 0.0119, 0.3734]], "relaxed_in": "r²SCAN", "starting_structure": "a calculated one from the Materials Project"}, "values": {"bulk_modulus_GPa": 155, "shear_modulus_GPa": 75.6, "young_modulus_GPa": 195, "poisson_ratio": 0.29, "elastically_stable": true, "elastic_constants_GPa": {"C11": 206, "C12": 107, "C13": 88.2, "C22": 369, "C23": 125, "C33": 236, "C44": 95.6, "C55": 54.3, "C66": 76.0}, "density_g_per_cm3": 8.43, "hydrostatic_bulk_modulus_GPa": 149, "bulk_modulus_bounds_GPa": [149, 161], "shear_modulus_bounds_GPa": [73.2, 77.9], "universal_anisotropy_index": 0.4, "bulk_over_shear_modulus": 2.05, "young_moduli_along_x_y_z_GPa": [161, 282, 178], "linear_compressibilities_along_x_y_z_per_TPa": [3.31, 0.89, 2.53], "longitudinal_sound_speed_km_per_s": 5.51, "transverse_sound_speed_km_per_s": 3.0, "mean_sound_speed_km_per_s": 3.34, "debye_temperature_K": 410, "minimum_lattice_thermal_conductivity_W_per_m_K": 1.1}, "ground_state": {"method": "r²SCAN", "program": "dft", "energy_above_hull_meV_per_atom": 76, "magnetic_order": "none"}, "notes_on_the_results": {"notes": ["The remaining notes are on the crystal's structure and ground state.", "Without spin–orbit coupling, a wide gap in r²SCAN of an oxide of Bi is typically within about 10% of the measured edge of absorption."]}, "run_times": {"this_property": ["r²SCAN relaxation in a fixed cell for the elastic constants, 7 runs (22 atoms, 72 k-points): from 9 s to 24 s (both of those: 4 steps) on 16 vCPUs, summing to 1.9 min."]}}